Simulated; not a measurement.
{"formula": "CaCu4Ge2", "space_group": "R-3m", "property": "optical response and colour of a metal", "method": {"name": "r²SCAN", "program": "dft", "known_error": "In our tests on 21 metals, its reflectance near 633 nm missed the measured one by 4 percentage points in the median, but by 19 to 28 in copper, TiN and AuAl₂, and in an earlier test by 38 in VN."}, "notes": ["The spectrum is that of independent particles, without local fields or spin–orbit coupling. The free electrons' damping isn't calculated, but taken as 0.1 eV. The transitions between bands are smeared by 0.1 eV, and their lifetimes, which would smooth peaks and dips, are left out.", "A reflectance is a flat surface's at normal incidence, and the colour is that of its mirror reflection in daylight. They and ε are means over polarisations. The film is free-standing and has that mean ε, and the sunlight is AM1.5G. The sphere is far smaller than the wavelength, and a value for a range is a mean over photon energy. The dip is the lowest clear local minimum from 390 to 750 nm, and its place is only rough.", "r²SCAN puts the filled d bands of Cu too high, so any transitions from them begin too low, in a true metal by some tenths of an eV.", "The lowest plasmon is taken as the first energy at which ε₁ rises through zero with an ε₂ under 2, or under 5 if that zero is sharp. The strongest peak of energy loss can lie far higher. Over 8 eV ε₁ often grazes zero, so the plasmon can be many eV wide, and another zero could have counted. Its energy hasn't been tested against measurement."], "values": {"unscreened_plasma_energy_of_free_electrons_eV": 5.35, "least_unscreened_plasma_energy_over_polarisations_eV": 2.48, "polarisation_of_plasmon_and_onset": "across c", "lowest_plasmon_eV": 14.28, "interband_onset_eV": null, "reflectance_percent": {"450 nm": 34, "550 nm": 63, "633 nm": 67, "650 nm": 67}, "permittivity_at_633_nm": {"ε1": -8.1, "ε2": 13}, "dip_in_reflectance": {"wavelength_nm": 430, "reflectance_percent": 31}, "interband_ε2": {"0.5 eV": 33, "0.75 eV": 29, "1 eV": 28, "1.25 eV": 27, "1.5 eV": 21, "2 eV": 12, "3 eV": 7.3, "5 eV": 7.3}, "plasmonic_quality_−ε1/ε2_at_633_nm": 0.63, "colour_CIELAB": {"L*": 83, "a*": -6, "b*": 27, "C*": 27}, "sunlight_absorbed_by_an_opaque_piece_percent": 37, "daylight_through_a_10_nm_film_percent": 39, "width_of_hyperbolic_range_eV": 0.16, "absorption_of_a_small_sphere_in_water_um2_per_um3": {"400 to 700 nm": 28, "700 to 1350 nm": 4.1}, "mean_interband_ε2_from_800_to_2500_nm": 27}, "structure": {"cell": {"a": 4.076, "c": 23.342}, "sites": [["Ca", "3a", 0, 0, 0], ["Cu", "6c", 0, 0, 0.143], ["Cu", "6c", 0, 0, 0.4441], ["Ge", "6c", 0, 0, 0.2491]], "relaxed_in": "r²SCAN", "starting_structure": "a calculated one from the Alexandria database"}, "ground_state": {"method": "r²SCAN", "program": "dft", "energy_above_hull_meV_per_atom": 52, "magnetic_order": "none"}, "notes_on_the_results": {"notes": ["The free electrons' plasma energy is 5.35 eV (6.3 across c and 2.5 along c). The plasmon is given for light polarised across c, where the crystal conducts best. That polarisation's ε₁ first rises through zero at 2.78 eV, but with an ε₂ of 5.1 that is too damped to count as a plasmon. The lowest zero that is sharp, or has little loss, is the plasmon at 14.28 eV.", "Up to 8 eV, the mean ε₂ of the transitions between bands has a local peak of 9.7 at 4.1 eV. For light polarised across c, the ε₂ of the transitions between bands is already over 1 at 0.3 eV, the lowest energy that is looked at, so no onset is given. A clear window, in which it stays under 1 just above the plasmon, is looked for only where the plasmon lies under 5 eV.", "At 633 nm, by axis, ε is −12 + 9.3i across c and 0.18 + 20i along c. Depending on the polarisation, it reflects 73% across c and 53% along c, a contrast of 20 points.", "Between 0.5 and 5 eV, a small sphere of it in water absorbs with its most prominent peak at 2.54 eV, where its cross-section for each volume is 50 μm² per μm³ and ε is −3.2 + 4.4i for the polarisation that absorbs most. By 5 eV that cross-section has risen further, to 71. The sphere's plasmon needs ε₁ near −3.5 and a small ε₂.", "From 0.59 eV to 0.75 eV the crystal is hyperbolic: ε₁ is negative for one polarisation and positive for another, and in both larger in size than ε₂. The loss matters least at 0.68 eV, where ε is −70 + 45i across c and 24 + 19i along c. Its lower end is set by the positive ε₁, and just beyond it ε is 15 + 16i along c. Its upper end is set by the positive ε₁, and just beyond it ε is 25 + 26i along c."]}, "run_times": {"this_property": ["r²SCAN single point with independent-particle optics (7 atoms, 578 k-points, 289-point k-mesh for the optics, 98 bands, k·p interpolation between the k-points): 49 s on 4 vCPUs (AMD EPYC)."]}}